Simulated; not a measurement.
{"material": "amorphous SiO₂/largely crystalline HfO₂ with an oxide layer of 75% Sm and 25% P", "family": "dipole layers between amorphous silica and largely crystalline hafnia", "design": {"dopant": "Sm", "codopant": "P", "share": 25}, "added_cations_1e14_per_cm2": {"P": 1.81, "Sm": 5.44}, "method": "Learned potentials made this structure. NEP89 quenched the two films, and PET-MAD relaxed them, and then, with every mass set to 25 u, melted the middle of the stack at 5000 K, held it at 3200 K for 4.5 ps, cooled it to 1400 K in 9 ps and then to 100 K, and relaxed it. r²SCAN in our DFT code at 500 eV (PAW, Γ point, dipole correction) then relaxed it for up to 12 steps, towards 0.12 eV/Å. Atoms tagged 0 stayed where the potentials put them, and those tagged 2 moved as one body. The undoped stacks' and crystalline oxides' values were calculated beforehand in our DFT code, with the same PAW files. A threshold shift is the vacuum step of a blank, which is the same stack with a layer of HfO₂, less this stack's. The learned potential is poor for open 4f shells, so it melted Y in place of Sm, and only the DFT relaxation tells the two apart. There Sm is trivalent, with its 4f electrons held in the core, so their levels are left out of the gap. In trials with P alone, no chain of bonds joined the silica to the hafnia in 3 of 16 cells. The shift of such a cell is that of two separate faces with the oxide between them, and not of a bonded gate stack.", "check_against_measurements": "This method missed its check: for six elements, differences between mean shifts were 0.32 V off, where 0.25 was allowed and predicting no change gives 0.44. That supports a large change's direction, and not its size. The other quantities are unchecked. No measured shift was compared for P. No measured shift was compared for Sm.", "limits": "There is no silicon channel, gate metal or fixed charge, and the layer was put at the interface by hand. The potentials have no explicit long-range electrostatics. PET-MAD's energies favour large dipoles more than r²SCAN's do, so it probably exaggerates differences between layers. The slab's free faces can set its gap. The melt's height is fixed by an assumed volume for each oxide, which the added thickness mostly repeats.", "note": "This is one small glass. Its step scatters from glass to glass by 0.6 to 1.2 V, depending on the layer, so only the mean of many is a prediction. A state's shares are as our DFT code divides it among the atoms, and another division would give other shares.", "caution": "Some of these results are doubtful; see the notes after them.", "zero_of_the_shifts": "The blank only adds HfO₂ to HfO₂, which should shift nothing, yet its vacuum step lies 0.26 ± 0.05 V from that of the stack with no layer, for an unknown cause. So the zero of these shifts is unsure by about that much, and those from the blank were mostly more negative than the measured ones.", "threshold_shift_of_all_cells_V": {"mean": -0.531, "standard_error": 0.08, "cells": 126, "mean_from_the_stack_with_no_layer": -0.278}, "r2SCAN": {"vacuum_step_hafnia_less_silica_eV": -0.426, "slab_gap_eV": 3.815, "highest_filled_state_shares": {"O": 0.95, "Si": 0.0, "Hf": 0.01, "Sm": 0.01, "P": 0.04}, "lowest_empty_state_shares": {"O": 0.66, "Si": 0.17, "Hf": 0.06, "Sm": 0.11, "P": 0.0}, "threshold_shift_V": -0.996, "largest_force_left_eV_per_angstrom": 0.076, "dopants": {"P": {"effective_coordination_number": 3.84, "oxygen_bond_angstrom": 1.542, "share_of_its_oxygens_on_Si": 0.38, "share_of_its_oxygens_on_Hf": 0.38}, "Sm": {"effective_coordination_number": 4.87, "oxygen_bond_angstrom": 2.308, "share_of_its_oxygens_on_Si": 0.39, "share_of_its_oxygens_on_Hf": 0.71}}, "Si_O_Si_bridges": 40, "oxygens_on_one_Si": 16, "O_O_bonds": 0}, "structure_from_the_learned_potentials": {"cell_angstrom": [10.5, 10.5, 30.0], "elements": "O O Si O O O O O O Si Si O Si Si Si O O O Si O O O Si O O O Si Si O O Si O O O Si O Si O O Si O O O O O Si O Si O Si Si O O Si Si Si O O O O O Si O O O O Si Si O O O O Hf Hf O Hf O O Hf O Hf O O Hf Hf O Hf O Hf O O O O O O Hf O O O O O Hf O Hf O O Hf Hf O O Hf O O O O O O O O O Hf O O O O Hf O O Hf Hf Hf O O Hf O Hf Hf O O O O O Hf O O Sm P O O O Sm O Sm O O O O O Sm O Sm P O O O Sm", "tags": "1000010001111101010001000001111010010001110111011001110010010001001010101112121211112221212222111111221111212121222121221211221211112222222211221111111111111111111111", "positions_angstrom": [[5.458, 4.488, 10.364], [2.27, 1.735, 8.56], [4.449, 5.534, 6.362], [8.019, 7.15, 5.37], [8.524, 3.012, 6.594], [0.808, 7.694, 10.743], [5.318, 6.712, 5.622], [0.569, 9.319, 8.81], [6.514, 10.289, 7.86], [2.956, 0.746, 9.747], [2.91, 7.796, 13.026], [5.701, 8.465, 9.753], [7.999, 9.909, 14.341], [10.333, 0.27, 16.305], [6.81, 8.898, 8.677], [9.709, 1.258, 11.177], [5.598, 1.404, 5.997], [8.335, 9.062, 9.339], [6.651, 0.181, 6.262], [6.735, 7.722, 7.568], [9.37, 0.597, 8.013], [1.289, 0.621, 15.599], [8.494, 4.187, 7.707], [1.124, 5.967, 8.485], [9.398, 8.479, 7.061], [2.342, 7.92, 7.339], [1.857, 1.486, 6.972], [8.333, 1.118, 11.985], [4.454, 1.036, 10.296], [6.712, 4.564, 12.854], [5.486, 0.65, 11.485], [7.057, 4.287, 8.407], [0.059, 5.861, 14.539], [2.818, 5.676, 6.268], [5.484, 4.293, 8.752], [5.966, 2.814, 14.703], [4.62, 2.615, 6.495], [8.17, 0.663, 5.825], [8.886, 5.684, 7.291], [5.225, 8.185, 11.264], [3.951, 8.033, 14.269], [5.925, 6.792, 11.779], [1.88, 10.378, 6.74], [3.643, 8.003, 11.576], [8.579, 10.161, 12.774], [0.998, 6.213, 10.133], [4.791, 5.529, 7.958], [7.295, 3.45, 13.936], [5.581, 9.587, 11.991], [1.972, 9.331, 7.974], [1.638, 6.504, 7.019], [7.001, 1.03, 11.043], [9.179, 0.094, 15.194], [5.631, 5.171, 11.821], [9.27, 1.555, 6.69], [6.573, 7.714, 5.948], [1.835, 9.012, 13.303], [0.367, 1.914, 6.413], [4.869, 4.063, 5.762], [5.003, 1.466, 12.777], [4.868, 2.918, 8.096], [9.285, 6.987, 6.408], [3.149, 9.836, 8.966], [0.289, 4.299, 16.575], [9.59, 3.572, 8.735], [6.321, 9.27, 5.475], [5.423, 1.324, 14.347], [9.541, 9.507, 8.317], [1.857, 0.682, 10.904], [3.066, 2.214, 6.175], [0.003, 5.15, 10.744], [0.346, 6.641, 6.017], [4.946, 4.572, 20.508], [8.182, 4.661, 20.453], [9.952, 5.613, 20.961], [3.082, 0.773, 23.093], [6.49, 0.573, 20.99], [8.332, 9.865, 22.614], [6.468, 1.789, 19.235], [6.581, 7.46, 24.628], [1.505, 10.03, 20.36], [10.188, 0.713, 20.953], [9.054, 3.515, 19.02], [2.8, 9.838, 15.147], [10.082, 6.021, 23.104], [3.078, 4.647, 24.578], [8.335, 3.356, 24.201], [6.183, 8.496, 20.229], [4.833, 8.608, 24.198], [2.87, 9.029, 16.8], [1.333, 7.137, 22.812], [4.83, 1.892, 22.807], [4.832, 7.139, 22.81], [3.08, 9.897, 24.561], [6.517, 5.896, 20.904], [6.478, 7.143, 18.822], [3.44, 3.791, 16.54], [5.142, 0.436, 18.779], [3.086, 8.777, 19.788], [9.397, 6.214, 16.845], [10.08, 7.459, 24.627], [3.082, 6.02, 23.104], [3.138, 0.591, 21.045], [1.272, 5.02, 20.338], [10.082, 1.66, 17.133], [10.455, 8.767, 19.911], [6.581, 6.023, 23.101], [10.078, 1.762, 19.215], [10.086, 2.206, 24.621], [10.404, 9.375, 17.11], [8.332, 8.611, 24.199], [7.589, 5.431, 18.66], [8.337, 4.615, 22.621], [1.336, 1.891, 22.802], [1.327, 9.862, 22.614], [6.699, 3.307, 20.659], [6.584, 9.903, 24.57], [4.775, 5.722, 18.735], [4.837, 9.864, 22.615], [10.087, 4.649, 24.579], [5.143, 4.157, 17.33], [3.082, 2.203, 24.628], [6.407, 5.404, 16.319], [1.246, 6.521, 19.078], [4.827, 4.613, 22.622], [4.831, 3.356, 24.203], [6.814, 2.955, 17.497], [6.582, 4.65, 24.572], [4.741, 9.937, 20.409], [10.227, 7.739, 18.17], [8.342, 4.32, 17.05], [5.394, 7.844, 17.313], [8.33, 7.14, 22.81], [10.084, 0.772, 23.094], [6.582, 2.209, 24.624], [1.332, 8.606, 24.199], [6.582, 0.774, 23.096], [3.084, 7.457, 24.63], [10.081, 9.901, 24.569], [8.333, 1.891, 22.808], [8.275, 3.943, 15.081], [3.143, 5.468, 20.95], [1.335, 3.355, 24.2], [1.332, 4.611, 22.619], [4.699, 3.159, 19.117], [0.29, 3.098, 10.361], [0.225, 5.772, 15.99], [7.626, 8.405, 14.673], [1.337, 0.774, 18.832], [2.247, 6.287, 13.011], [0.477, 9.65, 11.534], [8.287, 8.016, 18.666], [3.117, 7.378, 18.066], [8.07, 2.331, 13.027], [1.919, 3.79, 12.193], [2.56, 5.642, 10.626], [8.271, 0.82, 19.024], [4.159, 4.923, 12.495], [8.297, 9.577, 20.363], [1.252, 6.763, 16.618], [5.947, 7.307, 15.326], [2.647, 5.078, 12.083], [6.644, 0.286, 14.51], [1.174, 3.371, 19.267], [4.162, 0.77, 15.165], [1.762, 2.664, 17.177]]}, "structure_after_r2SCAN": {"cell_angstrom": [10.5, 10.5, 30.0], "elements": "O O Si O O O O O O Si Si O Si Si Si O O O Si O O O Si O O O Si Si O O Si O O O Si O Si O O Si O O O O O Si O Si O Si Si O O Si Si Si O O O O O Si O O O O Si Si O O O O Hf Hf O Hf O O Hf O Hf O O Hf Hf O Hf O Hf O O O O O O Hf O O O O O Hf O Hf O O Hf Hf O O Hf O O O O O O O O O Hf O O O O Hf O O Hf Hf Hf O O Hf O Hf Hf O O O O O Hf O O Sm P O O O Sm O Sm O O O O O Sm O Sm P O O O Sm", "tags": "1000010001111101010001000001111010010001110111011001110010010001001010101112121211112221212222111111221111212121222121221211221211112222222211221111111111111111111111", "positions_angstrom": [[5.427, 4.515, 10.356], [2.27, 1.735, 8.56], [4.449, 5.534, 6.362], [8.019, 7.15, 5.37], [8.524, 3.012, 6.594], [0.783, 7.667, 10.707], [5.318, 6.712, 5.622], [0.569, 9.319, 8.81], [6.514, 10.289, 7.86], [2.893, 0.736, 9.75], [2.83, 7.855, 12.955], [5.693, 8.46, 9.737], [7.917, 9.973, 14.215], [10.207, 0.376, 16.116], [6.81, 8.898, 8.677], [9.585, 1.27, 11.075], [5.598, 1.404, 5.997], [8.336, 9.059, 9.338], [6.651, 0.181, 6.262], [6.735, 7.722, 7.568], [9.37, 0.597, 8.013], [1.186, 0.692, 15.452], [8.494, 4.187, 7.707], [1.124, 5.967, 8.485], [9.398, 8.479, 7.061], [2.342, 7.92, 7.339], [1.857, 1.486, 6.972], [8.201, 1.155, 11.858], [4.364, 1.093, 10.28], [6.664, 4.633, 12.842], [5.394, 0.679, 11.446], [7.057, 4.287, 8.407], [-0.066, 5.809, 14.312], [2.818, 5.676, 6.268], [5.484, 4.293, 8.752], [5.905, 2.835, 14.63], [4.62, 2.615, 6.495], [8.17, 0.663, 5.825], [8.886, 5.684, 7.291], [5.137, 8.213, 11.226], [3.884, 8.146, 14.16], [5.818, 6.833, 11.804], [1.88, 10.378, 6.74], [3.547, 8.031, 11.486], [8.4, 10.189, 12.619], [0.956, 6.186, 10.128], [4.791, 5.529, 7.958], [7.234, 3.462, 13.87], [5.477, 9.618, 11.948], [1.972, 9.331, 7.974], [1.638, 6.504, 7.019], [6.877, 1.058, 10.917], [9.101, 0.273, 14.948], [5.57, 5.2, 11.813], [9.27, 1.555, 6.69], [6.573, 7.714, 5.948], [1.733, 9.037, 13.246], [0.367, 1.914, 6.413], [4.869, 4.063, 5.762], [4.912, 1.484, 12.739], [4.868, 2.918, 8.096], [9.285, 6.987, 6.408], [3.149, 9.836, 8.966], [0.177, 4.372, 16.447], [9.59, 3.572, 8.735], [6.321, 9.27, 5.475], [5.332, 1.353, 14.309], [9.541, 9.507, 8.317], [1.762, 0.702, 10.873], [3.066, 2.214, 6.175], [-0.063, 5.15, 10.733], [0.346, 6.641, 6.017], [4.729, 4.592, 20.312], [7.972, 4.689, 20.291], [9.728, 5.663, 20.794], [2.851, 0.808, 22.904], [6.254, 0.614, 20.794], [8.101, 9.9, 22.425], [6.255, 1.808, 19.045], [6.35, 7.495, 24.438], [1.306, 10.041, 20.184], [9.982, 0.725, 20.757], [8.922, 3.56, 18.904], [2.717, 9.909, 15.056], [9.851, 6.056, 22.915], [2.847, 4.682, 24.389], [8.104, 3.391, 24.012], [5.95, 8.511, 19.987], [4.602, 8.643, 24.009], [2.689, 9.109, 16.69], [1.102, 7.172, 22.623], [4.6, 1.926, 22.618], [4.602, 7.174, 22.62], [2.849, 9.932, 24.372], [6.299, 5.915, 20.715], [6.317, 7.167, 18.603], [3.34, 4.012, 16.294], [4.92, 0.46, 18.581], [2.875, 8.787, 19.63], [9.204, 6.24, 16.569], [9.85, 7.494, 24.438], [2.851, 6.055, 22.915], [2.922, 0.622, 20.85], [1.036, 5.044, 20.166], [9.926, 1.75, 16.955], [10.304, 8.765, 19.636], [6.35, 6.058, 22.912], [9.917, 1.795, 19.03], [9.855, 2.241, 24.432], [10.194, 9.464, 16.878], [8.101, 8.646, 24.01], [7.477, 5.477, 18.494], [8.106, 4.65, 22.432], [1.105, 1.926, 22.613], [1.097, 9.897, 22.425], [6.465, 3.343, 20.447], [6.353, 9.938, 24.381], [4.669, 5.732, 18.538], [4.606, 9.898, 22.426], [9.856, 4.684, 24.39], [5.043, 4.204, 17.132], [2.851, 2.238, 24.438], [6.366, 5.379, 16.146], [0.97, 6.47, 18.834], [4.597, 4.648, 22.433], [4.6, 3.391, 24.014], [6.696, 2.985, 17.355], [6.352, 4.684, 24.383], [4.523, 9.96, 20.218], [10.034, 7.786, 17.892], [8.266, 4.318, 16.94], [5.271, 7.839, 17.063], [8.1, 7.175, 22.621], [9.853, 0.806, 22.905], [6.351, 2.244, 24.434], [1.101, 8.641, 24.01], [6.351, 0.809, 22.907], [2.854, 7.492, 24.441], [9.85, 9.936, 24.38], [8.102, 1.926, 22.619], [8.264, 3.893, 14.979], [2.923, 5.519, 20.715], [1.104, 3.39, 24.011], [1.101, 4.646, 22.43], [4.472, 3.19, 18.878], [0.353, 3.044, 10.394], [0.058, 5.797, 15.767], [7.706, 8.446, 14.545], [1.148, 0.772, 18.644], [2.222, 6.327, 13.006], [0.293, 9.626, 11.54], [8.103, 8.045, 18.372], [2.933, 7.316, 17.886], [7.934, 2.356, 12.894], [1.863, 3.812, 12.314], [2.497, 5.574, 10.643], [8.08, 0.891, 18.818], [4.112, 4.918, 12.496], [8.111, 9.594, 20.153], [1.039, 6.858, 16.363], [5.949, 7.285, 15.07], [2.594, 5.084, 12.127], [6.515, 0.262, 14.448], [1.007, 3.37, 19.146], [4.063, 0.874, 15.156], [1.733, 2.698, 17.031]]}, "notes_on_the_results": {"known_limit": "Where our DFT code holds a lanthanide's 4f shell in the core, it uses pslibrary's PAW files with an added f projector. That projector was set by agreement with VASP, so a repeat in VASP isn't wholly independent. "}, "run_times": ["melt and quench of 2 cells with the learned potential PET-MAD, 64 runs (166 atoms): 2,978 to 6,451 s each on 4 vCPUs (AMD EPYC, Intel Xeon).", "r²SCAN relaxation in our DFT code, 128 runs (166 atoms): 169 to 1,270 s each on 16 vCPUs (AMD EPYC, Intel Xeon).", "HSE06 single point in our DFT code, 3 runs (166 atoms): 434 to 578 s each on 16 vCPUs (AMD EPYC)."]}